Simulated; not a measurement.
{"formula": "Ti2Ir2Au", "space_group": "P4/mbm", "property": "optical response and colour of a metal", "method": {"name": "r²SCAN", "program": "dft", "known_error": "In our tests on 21 metals, its reflectance near 633 nm missed the measured one by 4 percentage points in the median, but by 19 to 28 in copper, TiN and AuAl₂, and in an earlier test by 38 in VN."}, "notes": ["The spectrum is that of independent particles, without local fields or spin–orbit coupling. The free electrons' damping isn't calculated, but taken as 0.1 eV. The transitions between bands are smeared by 0.1 eV, and their lifetimes, which would smooth peaks and dips, are left out.", "A reflectance is a flat surface's at normal incidence, and the colour is that of its mirror reflection in daylight. They and ε are means over polarisations. The film is free-standing and has that mean ε, and the sunlight is AM1.5G. The sphere is far smaller than the wavelength, and a value for a range is a mean over photon energy. The dip is the lowest clear local minimum from 390 to 750 nm, and its place is only rough.", "r²SCAN puts the filled d bands of Au too high, so any transitions from them begin too low, in a true metal by some tenths of an eV.", "The lowest plasmon is taken as the first energy at which ε₁ rises through zero with an ε₂ under 2, or under 5 if that zero is sharp. The strongest peak of energy loss can lie far higher. Over 8 eV ε₁ often grazes zero, so the plasmon can be many eV wide, and another zero could have counted. Its energy hasn't been tested against measurement."], "values": {"unscreened_plasma_energy_of_free_electrons_eV": 4.01, "least_unscreened_plasma_energy_over_polarisations_eV": 3.72, "polarisation_of_plasmon_and_onset": "across c", "lowest_plasmon_eV": 12.46, "interband_onset_eV": null, "reflectance_percent": {"450 nm": 50, "550 nm": 56, "633 nm": 56, "650 nm": 55}, "permittivity_at_633_nm": {"ε1": 9.7, "ε2": 29}, "dip_in_reflectance": {"wavelength_nm": 460, "reflectance_percent": 50}, "interband_ε2": {"0.5 eV": 57, "0.75 eV": 43, "1 eV": 37, "1.25 eV": 25, "1.5 eV": 28, "2 eV": 29, "3 eV": 20, "5 eV": 13}, "colour_CIELAB": {"L*": 79, "a*": -1, "b*": 5, "C*": 5}, "sunlight_absorbed_by_an_opaque_piece_percent": 43, "daylight_through_a_10_nm_film_percent": 16, "width_of_hyperbolic_range_eV": 0.0, "absorption_of_a_small_sphere_in_water_um2_per_um3": {"400 to 700 nm": 10, "700 to 1350 nm": 4.5}, "mean_interband_ε2_from_800_to_2500_nm": 36}, "structure": {"cell": {"a": 7.356, "c": 2.937}, "sites": [["Ti", "4g", 0.1594, 0.6594, 0], ["Ir", "4h", 0.363, 0.863, 0.5], ["Au", "2b", 0, 0, 0.5]], "relaxed_in": "r²SCAN", "starting_structure": "a calculated one from the Alexandria database"}, "ground_state": {"method": "r²SCAN", "program": "dft", "energy_above_hull_meV_per_atom": 66, "magnetic_order": "none"}, "notes_on_the_results": {"notes": ["The free electrons' plasma energy is 4.01 eV (4.1 across c and 3.7 along c). The plasmon is given for light polarised across c, where the crystal conducts best. That polarisation's ε₁ first rises through zero at 1.28 eV, but with an ε₂ of 21 that is too damped to count as a plasmon. The lowest zero that is sharp, or has little loss, is the plasmon at 12.46 eV.", "For light polarised across c, the ε₂ of the transitions between bands is already over 1 at 0.3 eV, the lowest energy that is looked at, so no onset is given. A clear window, in which it stays under 1 just above the plasmon, is looked for only where the plasmon lies under 5 eV.", "At 633 nm, depending on the polarisation, it reflects 54% across c and 59% along c, a contrast of 5 points.", "The absorption of a small sphere of it in water has no strong, clear peak between 0.5 and 5 eV, but rises to 37 μm² per μm³ by 5 eV. The sphere's plasmon needs ε₁ near −3.5 and a small ε₂.", "From 3.09 eV to 4.05 eV, ε₁ is negative for one polarisation and positive for another, and that is the widest of several such stretches. But to count as hyperbolic it has to be larger in size than ε₂ in both, and no such range is 0.05 eV wide. Within that stretch it comes nearest at 3.28 eV, where ε is 5.6 + 20i across c and −1.5 + 22i along c."]}, "run_times": {"this_property": ["r²SCAN single point with independent-particle optics (10 atoms, 400 k-points, 200-point k-mesh for the optics, 167 bands, k·p interpolation between the k-points): 3.3 min on 4 vCPUs (Intel Xeon)."]}}